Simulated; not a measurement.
{"step": "cyclo[C(CH3)(NCH3)N(CH3)Si]* → SiC(CH3)(NCH3)2*", "face": "Ru(10-11)", "about": "Part of a network of reactions for the thermal atomic layer deposition of Ru on itself. The slab was cut from the crystal at rev-vdW-DF2's lattice (a = 2.711, c = 4.276 Å), and is 6.5 Å thick, with its lowest 50% of atoms held. In rev-vdW-DF2 its surface energy is 10% above that of the lowest face that was tried, (0001). In rev-vdW-DF2's tests of this slab with Cl, CO and an adatom, a finer k-mesh than the energies' moved an energy of adsorption by up to 0.02 eV (1.0%), a wider cell (where the site was the same) by 0.008 eV (0.4%), and more held layers by 0.09 eV (4.8%), where the percentages are of those energies' mean size.", "method": "Plane-wave PAW DFT in our DFT code. rev-vdW-DF2 made the structures and vibrations, from starts that learned potentials proposed, and r²SCAN+rVV10, optB88-vdW and RPBE are single points on those structures. optB88-vdW is close kin to rev-vdW-DF2, so their agreement shows little, and RPBE has no dispersion, so it binds large fragments too weakly. A star marks what is adsorbed. Each fragment is alone in its cell on a clean face, where a film that grows is crowded and rough. Energies are electronic, with no zero-point energy unless they say so. The slab is Ru56, with its lowest 28 atoms held, in a cell of 0.93 nm² by 25 Å, with a dipole correction. Its k-mesh is 2×2 shifted for structures and 3×3 for energies, which are extrapolated from a Gaussian smearing of 0.2 eV. Each energy had a search for lower electronic states. rev-vdW-DF2's also tested for a magnet, and the other methods have spin only where it found one. Wavenumbers are with the slab held still, so by the reduced mass the stretch of a bond to one of its atoms is too low, by up to about half where that atom is much the lighter. Reactants and products are each at their lowest found, and apart, from runs that aren't among those timed here. Atoms count as bonded within 1.22 times the sum of their covalent radii plus 0.1 Å, and hollows of different stacking aren't told apart.", "search": "The learned potential PET-MAD began 36 scans and 80 guesses with the bonds half made, and refined the lowest. Another learned potential climbed from 32 copies of the lowest tops. DFT tried 1 of the lowest paths, and a lower one may exist. Moves between sites and conformers are taken to be faster than the step. One calculator jumped between all these structures, which is the likely cause of any warning on its trajectory's energy.", "known_errors": ["Against 15 barriers of small molecules on Ru, Rh, Ir and NiAl, derived from measurements (three are those of functionals that match molecular beams, one of them RPBE), the mean absolute error was 0.41 eV (46% of the mean size) in rev-vdW-DF2, 0.50 (55%) in r²SCAN+rVV10, 0.35 (39%) in optB88-vdW and 0.16 (18%) in RPBE. On average rev-vdW-DF2 put the 7 from the gas 0.56 eV (77%) too low, the 5 splittings on the surface 0.29 eV (31%) too low and the 3 recombinations 0.28 eV (22%) too high. In rev-vdW-DF2, 29 differences between them of over 0.2 eV (0.87 on average) were 58% off, and 86% had the right sign. So rev-vdW-DF2 missed our pass mark (0.2 eV and 25%, with differences under 50% off and 85% right in sign). RPBE met it. Trends between faces are barely tested. No measured case had a halogen, a precursor or a large ligand, or was on Mo or a silicide.", "A random 162 steps were searched again on PET-MAD alone, about three times as hard and from another seed. In rev-vdW-DF2 its top was over 0.1 eV lower (about 14% of a typical barrier) in 24, and that much higher in 11. Only 10 of the lower ones were converged saddles that lead to the products, and those were at most 0.5 eV lower.", "As a test of the program alone, VASP made r²SCAN+rVV10 single points on the same structures for 1099 steps of smaller fragments without spin. Its barriers differed from our DFT code's by a mean 0.004 eV (0.6% of their mean size), and by at most 0.03."], "outcome": "On the lowest proposed path DFT couldn't converge this step's saddle, so the barrier is only an estimate, which may be too high or too low. The top is no stationary point: DFT relaxed it with its reacting coordinates held where PET-MAD's path was highest, and with springs on any other bond within the adsorbate that was about to part. ", "reaction_energy_eV": {"rev-vdW-DF2": 0.65, "r²SCAN+rVV10": 0.63, "optB88-vdW": 0.71, "RPBE": 0.93, "range": "0.30 eV, 41% of their mean size (0.08 eV without RPBE)", "signs": "agree"}, "in_rev-vdW-DF2": {"apart": {"cyclo[C(CH3)(NCH3)N(CH3)Si]*": "N to 2 Ru; C to 1 Ru; Si to 4 Ru", "SiC(CH3)(NCH3)2*": "N to 2 Ru (×2); Si to 4 Ru"}, "at_the_top": {"bonds_to_the_slab_Å": {"N5–Ru(s)": [2.1, 2.18], "Si11–Ru(s)": [2.32, 2.41, 2.47, 2.52]}, "own_bonds_Å": {"C1–N5": 1.49, "N5–C6": 1.52, "C6–C7": 1.53, "C6–Si11": 2.34, "C6–N12": 1.32, "N12–C13": 1.44}, "bader_charge_e": -0.01, "bader_charges_e": {"C1": 0.27, "N5": -0.93, "C6": 0.66, "C7": 0.01, "Si11": 0.49, "N12": -1.01, "C13": 0.34}, "work_function_eV": {"clean": 5.2, "with_it": 4.21}, "d_band_centre_of_the_bonded_atoms_when_clean_eV": -1.38, "largest_move_of_a_slab_atom_Å": 0.11}}, "notes": ["Past the top further bonds part, to give Me-amd* + Si*, so the path doesn't end at the equation's products, and any backward rate follows only from detailed balance."], "doubts": ["Some of these results are doubtful; see the notes after them."], "notes_on_the_results": {"doubts": ["cyclo[C(CH3)(NCH3)N(CH3)Si]* has a pose 0.10 eV lower in rev-vdW-DF2 that counts as broken, though its C–Si distance is only 2.58 Å, so its energy depends on where a bond is taken to end."]}, "run_times": ["a search for a fragment's poses with the learned potential PET-MAD (72 atoms): 909 s on 16 vCPUs (Intel Xeon).", "a search for a step's saddles with the learned potential PET-MAD (72 atoms): 4,251 s on 16 vCPUs (Intel Xeon).", "rev-vdW-DF2 search for a saddle and its ends in our DFT code, with the learned potential PET-MAD choosing the steps (72 atoms): 3,476 s on 16 vCPUs (AMD EPYC).", "rev-vdW-DF2 relaxation of a slab in our DFT code (56 atoms): 27 s on 16 vCPUs (AMD EPYC).", "rev-vdW-DF2 single point on a slab in our DFT code, with a search for lower electronic states, 3 runs (56 to 72 atoms): 19 to 436 s each on 16 vCPUs (AMD EPYC, Intel Xeon).", "r²SCAN+rVV10 single point on a slab in our DFT code, with a search for lower electronic states, 2 runs (56 to 72 atoms): 107 to 711 s each on 16 vCPUs (AMD EPYC, Intel Xeon).", "optB88-vdW single point on a slab in our DFT code, with a search for lower electronic states, 2 runs (56 to 72 atoms): 68 to 101 s each on 16 vCPUs (Intel Xeon).", "RPBE single point on a slab in our DFT code, with a search for lower electronic states, 2 runs (56 to 72 atoms): 29 to 134 s each on 16 vCPUs (AMD EPYC, Intel Xeon).", "searches for saddles and their ends with a learned potential, and not DFT (72 atoms): 39 s on one shared H100.", "rev-vdW-DF2 force constants of an adsorbate by finite differences in our DFT code, 3 runs (72 atoms): 499 to 1,084 s each on 16 vCPUs (AMD EPYC, Intel Xeon)."]}